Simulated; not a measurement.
{"formula": "NiCoGeO4", "space_group": "Imma", "property": "refractive index and optical absorption", "method": {"name": "r²SCAN+U by independent particles, moved to HSE06's gap, without excitons, local fields, phonons or spin–orbit coupling", "program": "dft", "known_error": "We have no test on magnets, and in our tests on 54 other crystals with direct gaps over 1.2 eV, it missed the refractive index measured below the gap by 3% on average."}, "notes": ["In a magnet one shift for all transitions is crude, and those within an ion's own shell, which colour many such crystals, are missing.", "The onsets share the error of HSE06's gap. In our tests on 44 magnetic insulators of 3d metals, HSE06 missed the measured gap, mostly an edge of absorption, by 0.7 eV on average, and was usually too wide.", "The remaining notes are on the crystal's structure and ground state.", "In our tests on oxides, the gap in r²SCAN with a U missed measured ones by 0.5 eV on average, and was about as often too wide as too narrow.", "r²SCAN+U can choose the wrong magnetic order, or give one to a crystal that really has none."], "values": {"refractive_index_at_long_wavelengths": 2.0, "electronic_permittivity": 4.01, "refractive_index_at_589_nm": 2.05, "refractive_index_at_589_nm_by_polarisation": {"along a": 2.05, "along b": 2.04, "along c": 2.05}, "birefringence_at_long_wavelengths": 0.011, "birefringence_at_589_nm": 0.013, "abbe_number": 29, "onset_of_direct_absorption_at_1_per_μm_eV": 4.25, "onset_above_band_gap_eV": 0.97, "onset_of_direct_absorption_at_10_per_μm_eV": 4.79, "direct_absorption_at_589_nm_per_μm": 0, "efficiency_of_an_ideal_solar_cell_0.5_μm_thick_by_direct_absorption_percent": 0.1}, "structure": {"cell": {"a": 5.845, "b": 5.883, "c": 8.277}, "sites": [["Ni", "4a", 0, 0, 0], ["Co", "4c", 0.25, 0.25, 0.25], ["Ge", "4e", 0, 0.25, 0.6263], ["O", "8h", 0, 0.0034, 0.7503], ["O", "8i", 0.2505, 0.25, 0.9978]], "relaxed_in": "r²SCAN+U (U = 2.4 eV on Ni and 2.3 eV on Co)", "starting_structure": "a calculated one from the Alexandria database"}, "ground_state": {"method": "r²SCAN+U", "program": "dft", "energy_above_hull_meV_per_atom": 19, "magnetic_order": "antiferromagnetic"}, "notes_on_the_results": {"notes": ["Every transition is moved up by 0.84 eV, which makes the least direct gap 3.28 eV, as in HSE06. That is also its band gap.", "The transition across r²SCAN+U's least direct gap is forbidden or nearly so: its Kane energy 2|p|²/m is under 0.01 eV. The first transition at that point whose mean Kane energy is 1 eV or more lies 1.68 eV higher.", "Direct absorption that is under 1 per μm, but can still matter in a thick piece, begins at the least direct gap of 3.28 eV.", "The polarisations' onsets lie close together: their spread, from where one reaches 1 per μm to where all do, is 0.08 eV.", "Up to 10 eV, the mean ε₂, smoothed by 0.1 eV, has peaks of 3.5 at 5.7 eV, 3.3 at 6.9 eV and 3.1 at 9.3 eV.", "The remaining notes are on the crystal's structure and ground state.", "The crystal lies 19 meV per atom above another structure of this formula, one built by analogy with a form of ZnNiGeO₄, in space group P4_122."]}, "run_times": {"this_property": ["HSE06 single point with band energies (28 atoms, 24 k-points, bands at 4 k-points, spin-polarised): 2.7 min on 16 vCPUs (AMD EPYC).", "r²SCAN+U single point with independent-particle optics, 2 runs (28 atoms, 150 k-points, spin-polarised): 3.9 min (1 k-point for the optics, 77 empty bands) and 35 min (109 empty bands, k·p interpolation between the k-points) on 16 vCPUs (AMD EPYC).", "Together these used 11 vCPU-hours."]}}